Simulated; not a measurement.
{"step": "Ta(CH2)(CH3)* → Ta(CH3)* + CH2*", "face": "TaSi₂(10-12)", "about": "Part of a network of reactions for the thermal atomic layer deposition of TaSi2 on itself. The slab was cut from the crystal at rev-vdW-DF2's lattice (a = 4.800, c = 6.586 Å), and is 7.6 Å thick, with its lowest 52% of atoms held and Si outermost. In rev-vdW-DF2 it had the lowest surface energy of 24 endings of 6 low-index faces that aren't polar, each in its smallest cell, at chemical potentials midway between those of the film's equilibria with its two neighbouring solids. In rev-vdW-DF2's tests of this slab with Cl, CO and an adatom, a finer k-mesh than the energies' moved an energy of adsorption by up to 0.009 eV (0.6%), a wider cell (where the site was the same) by 0.01 eV (0.7%), and more held layers by 0.06 eV (3.8%), where the percentages are of those energies' mean size.", "method": "Plane-wave PAW DFT in our DFT code. rev-vdW-DF2 made the structures and vibrations, from starts that learned potentials proposed, and r²SCAN+rVV10, optB88-vdW and RPBE are single points on those structures. optB88-vdW is close kin to rev-vdW-DF2, so their agreement shows little, and RPBE has no dispersion, so it binds large fragments too weakly. A star marks what is adsorbed. Each fragment is alone in its cell on a clean face, where a film that grows is crowded and rough. Energies are electronic, with no zero-point energy unless they say so. The slab is Ta27Si60, with its lowest 45 atoms held, in a cell of 1.53 nm² by 25 Å, with a dipole correction. Its k-mesh is 2×2 shifted for structures and 3×3 shifted for energies, which are extrapolated from a Gaussian smearing of 0.2 eV. Each energy had a search for lower electronic states. rev-vdW-DF2's also tested for a magnet, and the other methods have spin only where it found one. Wavenumbers are with the slab held still, so by the reduced mass the stretch of a bond to one of its atoms is too low, by up to about half where that atom is much the lighter. Reactants and products are each at their lowest found, and apart, from runs that aren't among those timed here. Atoms count as bonded within 1.22 times the sum of their covalent radii plus 0.1 Å, and hollows of different stacking aren't told apart.", "search": "The learned potential PET-MAD began 18 scans and 40 guesses with the bonds half made, and refined the lowest, which it also tried at 24 other places. Another learned potential climbed from 32 copies of the lowest tops. DFT tried 3 of the lowest paths, and a lower one may exist. Moves between sites and conformers are taken to be faster than the step. One calculator jumped between all these structures, which is the likely cause of any warning on its trajectory's energy.", "known_errors": ["Against 15 barriers of small molecules on Ru, Rh, Ir and NiAl, derived from measurements (three are those of functionals that match molecular beams, one of them RPBE), the mean absolute error was 0.41 eV (46% of the mean size) in rev-vdW-DF2, 0.50 (55%) in r²SCAN+rVV10, 0.35 (39%) in optB88-vdW and 0.16 (18%) in RPBE. On average rev-vdW-DF2 put the 7 from the gas 0.56 eV (77%) too low, the 5 splittings on the surface 0.29 eV (31%) too low and the 3 recombinations 0.28 eV (22%) too high. In rev-vdW-DF2, 29 differences between them of over 0.2 eV (0.87 on average) were 58% off, and 86% had the right sign. So rev-vdW-DF2 missed our pass mark (0.2 eV and 25%, with differences under 50% off and 85% right in sign). RPBE met it. Trends between faces are barely tested. No measured case had a halogen, a precursor or a large ligand, or was on Mo or a silicide.", "In all 26 whole reactions that were checked against tabulated enthalpies (of metal halides, carbonyls and RuO₄), all four methods put the way from the gaseous precursor to the film too far uphill, by a mean 1.6 to 1.9 eV a molecule (47% to 57% of the mean size). Their spread doesn't show this error, and how it's shared among the steps is unknown.", "A random 162 steps were searched again on PET-MAD alone, about three times as hard and from another seed. In rev-vdW-DF2 its top was over 0.1 eV lower (about 14% of a typical barrier) in 24, and that much higher in 11. Only 10 of the lower ones were converged saddles that lead to the products, and those were at most 0.5 eV lower.", "As a test of the program alone, VASP made r²SCAN+rVV10 single points on the same structures for 1099 steps of smaller fragments without spin. Its barriers differed from our DFT code's by a mean 0.004 eV (0.6% of their mean size), and by at most 0.03."], "outcome": "The top is a saddle that was converged on DFT's forces, with a negative curvature along its mode. DFT relaxations from its two sides gave the structures before and after it. Those could stop at 0.05 eV/Å, so either may be a shelf and no true minimum.", "top_above_the_reactants_eV": {"rev-vdW-DF2": 0.97, "r²SCAN+rVV10": 1.16, "optB88-vdW": 0.94, "RPBE": 1.12, "range": "0.22 eV, 21% of their mean size (0.22 eV without RPBE)"}, "reaction_energy_eV": {"rev-vdW-DF2": 0.03, "r²SCAN+rVV10": 0.14, "optB88-vdW": 0.03, "RPBE": 0.09, "range": "0.11 eV, of values near zero (0.11 eV without RPBE)", "signs": "too near zero to tell"}, "rates": {"about": "By transition-state theory, at kT/h over the highest in free energy of the top and the two sides, with no tunnelling, diffusion or count of equivalent paths. Where two fragments meet, a constant is per site, and is to be multiplied by both coverages. The adsorbate's atoms vibrate harmonically on a rigid slab, with imaginary modes and those under 50 cm⁻¹ raised to that, which understates the entropy of what is loosely bound.", "°C": [200, 300, 400], "forward": {"rev-vdW-DF2_zero_point_change_to_the_top_eV": -0.03, "rev-vdW-DF2_prefactor_over_the_top_at_300_°C_per_s": "4.3e+12", "log10_rate_constant_per_s": {"rev-vdW-DF2": [2.6, 4.4, 5.6], "r²SCAN+rVV10": [0.6, 2.7, 4.2], "optB88-vdW": [2.9, 4.6, 5.8], "RPBE": [1.0, 3.1, 4.5], "range": [2.3, 1.9, 1.6], "range_without_RPBE": [2.3, 1.9, 1.6]}}, "backward": {"rev-vdW-DF2_zero_point_change_to_the_top_eV": -0.02, "rev-vdW-DF2_prefactor_over_the_top_at_300_°C_per_s": "4.0e+12", "log10_rate_constant_per_s": {"rev-vdW-DF2": [2.8, 4.6, 5.8], "r²SCAN+rVV10": [1.9, 3.8, 5.1], "optB88-vdW": [3.1, 4.7, 5.9], "RPBE": [1.8, 3.7, 5.0], "range": [1.3, 1.0, 0.9], "range_without_RPBE": [1.2, 0.9, 0.8]}}}, "in_rev-vdW-DF2": {"apart": {"Ta(CH2)(CH3)*": "Ta to 4 Si and 2 Ta; C to 1 Si and 1 Ta", "Ta(CH3)*": "Ta to 5 Si and 2 Ta", "CH2*": "C to 1 Si and 2 Ta; H to 1 Ta"}, "along_the_path": {"before": {"eV_against_the_top_on_the_structures_mesh": -0.26, "parting_Ta1–C2_Å": 2.29, "bonded": "Ta to 3 Si and 2 Ta; C to 1 Si and 1 Ta"}, "top": {"eV_against_the_top_on_the_structures_mesh": 0.0, "parting_Ta1–C2_Å": 2.66, "bonded": "Ta to 3 Si and 2 Ta; C to 1 Si and 1 Ta"}, "after": {"eV_against_the_top_on_the_structures_mesh": -0.17, "parting_Ta1–C2_Å": 3.45, "bonded": "Ta to 4 Si and 2 Ta; C to 1 Si and 2 Ta; H to 1 Ta"}}, "at_the_top": {"bonds_to_the_slab_Å": {"Ta1–Si(s)": [2.65, 2.69, 2.74], "Ta1–Ta(s)": [2.7, 2.84], "C2–Si(s)": [1.93], "C2–Ta(s)": [2.32]}, "own_bonds_Å": {"Ta1–C2": 2.66, "C2–H3": 1.11, "C2–H4": 1.12, "Ta1–C5": 2.15, "C5–H6": 1.12, "C5–H7": 1.11, "C5–H8": 1.1}, "bader_charge_e": -0.39, "bader_charges_e": {"Ta1": 1.13, "C2": -1.11, "H3": 0.05, "H4": 0.01, "C5": -0.48, "H6": -0.01, "H7": 0.01, "H8": 0.02}, "work_function_eV": {"clean": 4.94, "with_it": 4.67}, "d_band_centre_of_the_bonded_atoms_when_clean_eV": 0.59, "largest_move_of_a_slab_atom_Å": 0.28, "wavenumbers_cm-1": "124i 67 82 103 130 142 184 348 395 431 475 537 541 619 819 1124 1309 1340 1367 2774 2831 2892 2928 3004", "structure_Å": "Ta1 0.00 0.00 0.69; C2 2.06 -1.68 0.88; H3 2.19 -1.06 1.79; H4 1.72 -2.68 1.23; C5 -0.59 -0.36 2.73; H6 -0.16 0.52 3.25; H7 -1.69 -0.28 2.81; H8 -0.28 -1.27 3.27; Ta(s) -1.68 0.03 -1.60; Ta(s) 1.41 -1.18 -1.29; Si(s) -0.61 2.37 -0.53; Si(s) 2.08 1.40 -0.28; Si(s) -1.04 -2.23 -0.28; Si(s) 3.77 -1.63 0.00"}}, "doubts": ["Some of these results are doubtful; see the notes after them."], "notes_on_the_results": {"doubts": ["CH2* moves an atom of the slab by 0.92 Å, so it doesn't simply lie on the face as that was cut."]}, "run_times": ["a search for a fragment's poses with the learned potential PET-MAD (95 atoms): 1,149 s on 16 vCPUs (Intel Xeon).", "a search for a step's saddles with the learned potential PET-MAD (95 atoms): 1,341 s on 16 vCPUs (AMD EPYC).", "rev-vdW-DF2 search for a saddle and its ends in our DFT code, with the learned potential PET-MAD choosing the steps, 2 runs (95 atoms): 600 to 754 s each on 16 vCPUs (AMD EPYC).", "rev-vdW-DF2 relaxation of a slab in our DFT code (87 atoms): 36 s on 16 vCPUs (AMD EPYC).", "rev-vdW-DF2 single point on a slab in our DFT code, with a search for lower electronic states, 3 runs (87 to 95 atoms): 24 to 1,002 s each on 16 vCPUs (AMD EPYC, Intel Xeon).", "r²SCAN+rVV10 single point on a slab in our DFT code, with a search for lower electronic states, 2 runs (87 to 95 atoms): 135 to 218 s each on 16 vCPUs (AMD EPYC).", "optB88-vdW single point on a slab in our DFT code, with a search for lower electronic states, 2 runs (87 to 95 atoms): 43 to 81 s each on 16 vCPUs (AMD EPYC).", "RPBE single point on a slab in our DFT code, with a search for lower electronic states, 2 runs (87 to 95 atoms): 48 to 219 s each on 16 vCPUs (AMD EPYC, Intel Xeon).", "searches for saddles and their ends with a learned potential, and not DFT (95 atoms): 9 s on one shared H100.", "rev-vdW-DF2 force constants of an adsorbate by finite differences in our DFT code, 2 runs (95 atoms): 570 to 903 s each on 16 vCPUs (AMD EPYC, Intel Xeon)."]}